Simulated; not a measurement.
{"formula": "La6As3P2O", "space_group": "C2/m", "property": "electric field gradients and quadrupole couplings", "method": {"name": "r²SCAN+rVV10", "program": "dft", "known_error": "In our tests on 74 crystals, 83 quadrupole couplings of various elements lay typically 10% from the measured ones, and within 25% four times in five, though small ones can be far off."}, "notes": ["The gradients are for atoms at rest. Vzz is the tensor's principal value of largest size. A coupling is the size of eQVzz/h, for the isotope's tabulated quadrupole moment Q (Stone, IAEA, INDC(NDS)-0833, 2021). A site's number counts its element's sites in the structure's order."], "caution": "Some of these results are doubtful; see the notes after them.", "values": {"sites": {"La1": {"Vzz_1e21_V_per_m2": 10.5, "asymmetry": 0.1, "isotope": "139La", "quadrupole_coupling_size_MHz": 52.1, "highest_NQR_line_MHz": 11.2}, "La2": {"Vzz_1e21_V_per_m2": -0.43, "asymmetry": 0.18, "isotope": "139La", "quadrupole_coupling_size_MHz": 2.16, "highest_NQR_line_MHz": 0.461}, "La3": {"Vzz_1e21_V_per_m2": -13.5, "asymmetry": 0.27, "isotope": "139La", "quadrupole_coupling_size_MHz": 67.1, "highest_NQR_line_MHz": 14.3}, "As1": {"Vzz_1e21_V_per_m2": -2.09, "asymmetry": 0.85, "Vzz_axis": "towards a neighbouring La", "isotope": "75As", "quadrupole_coupling_size_MHz": 15.8, "highest_NQR_line_MHz": 8.78}, "As2": {"Vzz_1e21_V_per_m2": 1.16, "asymmetry": 0.16, "Vzz_axis": "at 26° to its shortest bond (to La)", "isotope": "75As", "quadrupole_coupling_size_MHz": 8.73, "highest_NQR_line_MHz": 4.38}, "P": {"Vzz_1e21_V_per_m2": -0.33, "asymmetry": 0.7}, "O": {"Vzz_1e21_V_per_m2": 1.15, "asymmetry": 0.81, "isotope": "17O", "quadrupole_coupling_size_MHz": 0.71, "highest_NQR_line_MHz": 0.194}}}, "structure": {"cell": {"a": 18.372, "b": 4.238, "c": 8.455, "beta": 103.48}, "sites": [["La", "4i", 0.1571, 0, 0.5818], ["La", "4i", 0.1684, 0, 0.0821], ["La", "4i", 0.4997, 0, 0.7348], ["As", "2a", 0, 0, 0], ["As", "4i", 0.3318, 0, 0.6632], ["P", "4i", 0.3369, 0, 0.1711], ["O", "2c", 0, 0, 0.5]], "relaxed_in": "r²SCAN+rVV10", "starting_structure": "a calculated one from the Alexandria database"}, "ground_state": {"method": "r²SCAN+rVV10", "program": "dft", "energy_above_hull_meV_per_atom": 84, "magnetic_order": "none"}, "notes_on_the_results": {"notes": ["By Löwdin's projections, As1's p orbital along the axis of Vzz holds 1.31 electrons, and the two across it 1.31 each on average; As2's p orbital along the axis of Vzz holds 1.31 electrons, and the two across it 1.31 each on average. These counts move charge from anions to cations, so they compare only between sites with like neighbours, and to about 0.03 electron. In our tests an imbalance of under 0.2 electron followed the gradient poorly.", "At La1, La2, La3, P and O, a coarser mesh of k-points may change the gradient by up to a quarter, or by 0.04 × 10²¹ V/m² where it is small.", "Where the asymmetry is near 1, Vzz's sign and axis say little."]}, "run_times": {"this_property": ["r²SCAN+rVV10 single point with electric field gradients, 2 runs (12 atoms): 18 s (288 k-points) and 44 s (600 k-points) on 16 vCPUs (Intel Xeon).", "r²SCAN+rVV10 single point (12 atoms, 288 k-points): 44 s on 16 vCPUs (Intel Xeon).", "Together these used 28 vCPU-minutes."]}}